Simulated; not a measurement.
{"formula": "HfNiPdIn", "space_group": "F-43m", "property": "plasma frequency and Fermi velocity", "method": {"name": "r²SCAN", "program": "The DFT code and BoltzTraP2 26.3.1", "known_error": "In our tests on 28 metals, its plasma frequencies missed the measured ones by 13% in the median and were mostly too high, most of all in the magnets Fe and FeSn, at 1.7 and 2.6 times the measured."}, "notes": ["BoltzTraP2 interpolated the bands from 120 irreducible k-points. The sums over the Fermi surface are at 300 K, without spin–orbit coupling. The plasma frequency is Drude's, unscreened. All electrons are taken to have one mean free path λ, which isn't calculated. Correlations that make electrons heavier are left out."], "values": {"plasma_frequency_eV": 4.53, "rms_fermi_velocity_1e5_m_per_s": 4.58, "resistivity_times_mean_free_path_1e-16_ohm_m2": 11.4}, "structure": {"cell": {"a": 6.404}, "sites": [["Hf", "4a", 0, 0, 0], ["Ni", "4c", 0.25, 0.25, 0.25], ["Pd", "4d", 0.75, 0.75, 0.75], ["In", "4b", 0.5, 0.5, 0.5]], "relaxed_in": "r²SCAN", "starting_structure": "a calculated one from the Open Quantum Materials Database"}, "ground_state": {"method": "r²SCAN", "program": "dft", "energy_above_hull_meV_per_atom": 53, "magnetic_order": "none"}, "notes_on_the_results": {"notes": ["On their own k-mesh, these sums have 0.61 states per eV and atom at the Fermi level."]}, "run_times": {"this_property": ["r²SCAN single point with band energies, 3 runs (4 atoms, 9×9×9 k-mesh): from 8 s (bands at 47 k-points) to 23 s (bands at 320 k-points) on 4 vCPUs (AMD EPYC), summing to 43 s.", "BoltzTraP2, band interpolation and Boltzmann transport, 2 runs (4 atoms, 4 bands): 7 s (47 irreducible k-points) and 7 s (120 irreducible k-points) on 4 vCPUs (Intel Xeon).", "Together these used 3.8 vCPU-minutes."]}}